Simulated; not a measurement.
{"formula": "SrCa3Zn", "space_group": "P2_1/m", "property": "electric field gradients and quadrupole couplings", "method": {"name": "r²SCAN", "program": "dft", "known_error": "These runs use the DFT code's usual PAW data, as the ground state did."}, "notes": ["The gradients are for atoms at rest. Vzz is the tensor's principal value of largest size. A coupling is the size of eQVzz/h, for the isotope's tabulated quadrupole moment Q (Stone, IAEA, INDC(NDS)-0833, 2021). A site's number counts its element's sites in the structure's order.", "The gradients are those of the magnetic state, whose order, uneven filling of the orbitals or slight distortion can give a site a gradient or an asymmetry that the structure's symmetry forbids. Where it makes a site's atoms differ, the largest is given. An NQR line leaves out the hyperfine field of that order, which would split it."], "caution": "Some of these results are doubtful; see the notes after them.", "structure": {"cell": {"a": 6.157, "b": 7.963, "c": 8.19, "beta": 99.88}, "sites": [["Sr", "2e", 0.027, 0.25, 0.0826], ["Ca", "2e", 0.9077, 0.25, 0.5702], ["Ca", "4f", 0.453, 0.0146, 0.7565], ["Zn", "2e", 0.3614, 0.25, 0.453]], "relaxed_in": "r²SCAN", "starting_structure": "a calculated one from the Alexandria database"}, "values": {"sites": {"Sr": {"Vzz_1e21_V_per_m2": -2.29, "asymmetry": 0.38, "isotope": "87Sr", "quadrupole_coupling_size_MHz": 16.9, "highest_NQR_line_MHz": 2.79}, "Ca1": {"Vzz_1e21_V_per_m2": -2.14, "asymmetry": 0.28, "isotope": "43Ca", "quadrupole_coupling_size_MHz": 2.11, "highest_NQR_line_MHz": 0.448}, "Ca2": {"Vzz_1e21_V_per_m2": 2.01, "asymmetry": 0.32, "isotope": "43Ca", "quadrupole_coupling_size_MHz": 1.99, "highest_NQR_line_MHz": 0.421}, "Zn": {"Vzz_1e21_V_per_m2": 2.35, "asymmetry": 0.95, "Vzz_axis": "along b", "isotope": "67Zn", "quadrupole_coupling_size_MHz": 6.93, "highest_NQR_line_MHz": 1.85}}}, "ground_state": {"method": "r²SCAN", "program": "dft", "energy_above_hull_meV_per_atom": 54, "magnetic_order": "antiferromagnetic"}, "notes_on_the_results": {"notes": ["At Sr, Ca1 and Ca2, a coarser mesh of k-points may change the gradient by up to a quarter, or by 0.04 × 10²¹ V/m² where it is small.", "Where the asymmetry is near 1, Vzz's sign and axis say little.", "The remaining notes are on the crystal's structure and ground state.", "Another structure of this formula, one from Alexandria in space group Cm, lies 35 meV per atom below the crystal.", "Only some starts reach its moments, and DFT often gives such a metal moments that the real one lacks, so this one's may not be real."]}, "run_times": {"this_property": ["r²SCAN single point with electric field gradients (20 atoms, 224 k-points, spin-polarised): 5.0 min on 16 vCPUs (Intel Xeon).", "r²SCAN single point with electric field gradients on a coarser k-mesh as a check (20 atoms, 120 k-points, spin-polarised): 2.0 min on 16 vCPUs (Intel Xeon).", "Together these used 1.9 vCPU-hours."]}}